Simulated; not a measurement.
{"formula": "TlVO2(TeO3)", "space_group": "Pna2_1", "property": "electric field gradients and quadrupole couplings", "method": {"name": "r²SCAN", "program": "dft", "known_error": "In our tests on 74 crystals, 83 quadrupole couplings of various elements lay typically 10% from the measured ones, and within 25% four times in five, though small ones can be far off."}, "notes": ["The gradients are for atoms at rest. Vzz is the tensor's principal value of largest size. A coupling is the size of eQVzz/h, for the isotope's tabulated quadrupole moment Q (Stone, IAEA, INDC(NDS)-0833, 2021). A site's number counts its element's sites in the structure's order.", "Spin–orbit coupling is left out, which can move the gradients at and beside Tl and Te. In our tests it moved some heavy elements' by next to nothing, and Bi's in Bi₂Se₃ by over half.", "We haven't compared a gradient at Tl with measurement, so the known error doesn't cover it.", "The remaining notes are on the crystal's structure and ground state.", "In our tests on thirteen oxides of pentavalent V, the gap in r²SCAN was from 13% narrower than the measured one to 30% wider, and more often wider."], "caution": "Some of these results are doubtful; see the notes after them.", "values": {"sites": {"Tl": {"Vzz_1e21_V_per_m2": -8.46, "asymmetry": 0.87}, "V": {"Vzz_1e21_V_per_m2": -4.74, "asymmetry": 0.24, "Vzz_axis": "at 25° to its shortest bond (to O)", "isotope": "51V", "quadrupole_coupling_size_MHz": 5.96, "highest_NQR_line_MHz": 1.27}, "Te": {"Vzz_1e21_V_per_m2": -50.1, "asymmetry": 0.18}, "O1": {"Vzz_1e21_V_per_m2": -2.92, "asymmetry": 0.79, "isotope": "17O", "quadrupole_coupling_size_MHz": 1.81, "highest_NQR_line_MHz": 0.495}, "O2": {"Vzz_1e21_V_per_m2": 8.76, "asymmetry": 0.64, "isotope": "17O", "quadrupole_coupling_size_MHz": 5.42, "highest_NQR_line_MHz": 1.52}, "O3": {"Vzz_1e21_V_per_m2": 11.1, "asymmetry": 0.21, "isotope": "17O", "quadrupole_coupling_size_MHz": 6.86, "highest_NQR_line_MHz": 2.04}, "O4": {"Vzz_1e21_V_per_m2": 3.22, "asymmetry": 0.69, "isotope": "17O", "quadrupole_coupling_size_MHz": 1.99, "highest_NQR_line_MHz": 0.555}, "O5": {"Vzz_1e21_V_per_m2": 10.5, "asymmetry": 0.34, "isotope": "17O", "quadrupole_coupling_size_MHz": 6.47, "highest_NQR_line_MHz": 1.9}}}, "structure": {"cell": {"a": 7.287, "b": 8.646, "c": 7.902}, "sites": [["Tl", "4a", 0.0273, 0.1055, 0], ["V", "4a", 0.2254, 0.7417, 0.1245], ["Te", "4a", 0.0226, 0.5361, 0.8121], ["O", "4a", 0.064, 0.1731, 0.6501], ["O", "4a", 0.1005, 0.5528, 0.0465], ["O", "4a", 0.1288, 0.6334, 0.3546], ["O", "4a", 0.2282, 0.8203, 0.9325], ["O", "4a", 0.2422, 0.4214, 0.76]], "relaxed_in": "r²SCAN", "starting_structure": "a calculated one from the Materials Project"}, "ground_state": {"method": "r²SCAN", "program": "dft", "energy_above_hull_meV_per_atom": 0, "magnetic_order": "none"}, "notes_on_the_results": {"notes": ["By Löwdin's projections, V's d orbitals hold 3.21 electrons, and dxy + dx²−y² − (dxz + dyz)/2 − dz² is −0.16, with z along the axis of Vzz. These counts move charge from anions to cations, so they compare only between sites with like neighbours, and to about 0.03 electron. A positive imbalance makes Vzz more positive, but uneven p orbitals, which aren't counted, often outweigh it.", "Where the asymmetry is near 1, Vzz's sign and axis say little."]}, "run_times": {"this_property": ["r²SCAN single point with electric field gradients (32 atoms, 96 k-points): 24 s on 16 vCPUs (AMD EPYC).", "r²SCAN single point (32 atoms, 96 k-points): 38 s on 16 vCPUs (AMD EPYC).", "Together these used 17 vCPU-minutes."]}}